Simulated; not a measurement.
{"formula": "OsO4", "space_group": "C2/c", "property": "refractive index and optical absorption", "method": {"name": "r²SCAN+rVV10 by independent particles, moved to HSE06's gap, without excitons, local fields, phonons or spin–orbit coupling", "program": "dft", "known_error": "In our tests on three crystals of molecules or rare-gas atoms the refractive index was 6 to 9% too high, partly because their relaxed cells are denser than the measured ones."}, "notes": ["If p, d or f levels of Os form a band edge, spin–orbit coupling mixes them, which can shrink the spread between polarisations.", "The onsets rest on HSE06's gap, which is too narrow in such crystals, and leave out excitons, which lower a real edge and so take back much of that error, or reverse it. In our two tests, that gap lay 0.3 and 0.4 eV above the measured edge of absorption.", "Coordinates of k are in the reciprocal axes of the conventional cell.", "The remaining notes are on the crystal's structure and ground state.", "In a crystal of molecules, the gap in r²SCAN+rVV10 was typically 35 to 45% narrower than by G₀W₀ in our tests."], "values": {"refractive_index_at_long_wavelengths": 2.12, "electronic_permittivity": 4.48, "refractive_index_at_589_nm": 2.2, "refractive_index_at_589_nm_by_polarisation": {"perpendicular to the bc plane": 2.19, "along b": 2.2, "along c": 2.2}, "birefringence_at_long_wavelengths": 0.009, "birefringence_at_589_nm": 0.011, "abbe_number": 20, "onset_of_direct_absorption_at_1_per_μm_eV": 4.7, "onset_above_band_gap_eV": 0.08, "onset_of_direct_absorption_at_10_per_μm_eV": 4.78, "direct_absorption_at_589_nm_per_μm": 0, "efficiency_of_an_ideal_solar_cell_0.5_μm_thick_by_direct_absorption_percent": 0.0}, "structure": {"cell": {"a": 9.172, "b": 4.332, "c": 8.329, "beta": 116.58}, "sites": [["Os", "4e", 0, 0.2453, 0.25], ["O", "8f", 0.1186, 0.0182, 0.4267], ["O", "8f", 0.1199, 0.4722, 0.1921]], "relaxed_in": "r²SCAN+rVV10", "starting_structure": "a calculated one from the Materials Project"}, "ground_state": {"method": "r²SCAN+rVV10", "program": "dft", "energy_above_hull_meV_per_atom": 0, "magnetic_order": "none"}, "notes_on_the_results": {"notes": ["Every transition is moved up by 1.01 eV, which makes the least direct gap 4.70 eV, as in HSE06. The band gap in HSE06 is 4.62 eV, and without phonons nothing is absorbed between the two.", "The transition across r²SCAN+rVV10's least direct gap, at the zone-boundary point k = (1, 0, 0), is allowed: its Kane energy 2|p|²/m is 1.07 eV, as a mean over polarisations. That is summed over the 2 transitions within about 0.03 eV of the lowest.", "Some polarisation reaches 1 per μm at 4.70 eV, and at 4.82 eV all of them do, a spread of 0.12 eV. The first polarisation lies along b and the last nearly perpendicular to the bc plane, 90° apart.", "Up to 12 eV, the mean ε₂, smoothed by 0.1 eV, has peaks of 14 at 5.3 eV, 7.1 at 7.6 eV, 9.1 at 10.0 eV and 4.4 at 11.8 eV."]}, "run_times": {"this_property": ["HSE06 single point with band energies (10 atoms, 50 k-points, bands at 5 k-points): 11 s on 16 vCPUs (Intel Xeon).", "r²SCAN+rVV10 single point with independent-particle optics (10 atoms, 120 k-points, 60-point k-mesh for the optics, 82 bands, k·p interpolation between the k-points): 57 s on 4 vCPUs (Intel Xeon).", "r²SCAN+rVV10 single point with independent-particle optics (10 atoms, 120 k-points, 1 k-point for the optics, 29 empty bands): 21 s on 4 vCPUs (Intel Xeon).", "Together these used 8.1 vCPU-minutes."]}}